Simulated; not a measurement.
{"formula": "CaAs4", "space_group": "P4_12_12", "property": "relaxed structure and formation energy", "method": {"name": "r²SCAN+rVV10", "program": "dft"}, "notes": ["A learned potential took the relaxation's first steps, and DFT finished it. No distortion of lower symmetry was looked for, except any that an order of spins or orbitals brings, so the crystal may be unstable against one.", "The hull is built from a list of measured and predicted phases of these elements, in the same method. Most of those were relaxed by a learned potential and then loosely by DFT, which in a few left the potential's cell as it was.", "A label such as As1 counts that element's sites, in the structure's order.", "The formation energy is relative to fcc Ca and grey As.", "Our list of phases has no other structure of this formula, so none was compared.", "The gap in r²SCAN+rVV10 is typically 20 to 30% too narrow, by our tests."], "values": {"formation_energy_eV_per_atom": -0.505, "energy_above_hull_meV_per_atom": 47, "cohesive_energy_eV_per_atom": 3.4, "band_gap_eV": 1.24, "gap_is_direct": false, "least_direct_gap_eV": 1.29, "density_g_per_cm3": 4.21, "volume_Å3_per_atom": 26.81, "magnetic_order": "none", "dimensions_of_bonding": 3, "is_polar": false, "nearest_neighbours_Å": {"As–As": 2.42, "Ca–As": 2.92}, "neighbours": {"Ca": "6 As (2 at 2.92, 2 at 2.93 and 2 at 3.18 Å) [CaAs₆ octahedron, angles 86 to 94°]", "As1": "2 As at 2.42 Å (106° apart) and 2 Ca at 2.92 and 2.93 Å", "As2": "3 As (2 at 2.42 and 1 at 2.50 Å) and 1 Ca at 3.18 Å"}, "lowest_mixture_of_other_formulas": [{"formula": "CaAs3", "space_group": "P-1", "share_of_atoms": 0.8, "formation_energy_eV_per_atom": -0.69, "structure_is_from": "the Materials Project"}, {"formula": "As", "share_of_atoms": 0.2}], "energy_above_that_mixture_meV_per_atom": 47}, "structure": {"cell": {"a": 5.671, "c": 16.673}, "sites": [["Ca", "4a", 0.208, 0.208, 0], ["As", "8b", 0.0045, 0.0916, 0.6237], ["As", "8b", 0.0852, 0.6796, 0.7994]], "relaxed_in": "r²SCAN+rVV10", "before_relaxation": {"source": "a guess, made by putting other elements into another crystal's structure, and relaxing or resizing it with learned potentials", "space_group": "P4_12_12", "cell": {"a": 5.685, "c": 16.732}, "sites": [["Ca", "4a", 0.2037, 0.2037, 0], ["As", "8b", 0.0041, 0.0951, 0.625], ["As", "8b", 0.0844, 0.6796, 0.7998]]}}, "notes_on_the_results": {"notes": ["Through its 6 As, Ca shares corners with 4 Ca (Ca–As–Ca 120°).", "The relaxed crystal is itself among the listed phases, one built by analogy with a form of MgAs₄.", "No moments survive from a start with parallel spins.", "The band gap is indirect, from Γ to a point near k = (0.11, 0.11, 0.06). At their nearest, the two edges' k-points lie 0.18 Å⁻¹ apart. The least direct gap lies at a point near k = (0.1, 0.1, 0.05). Here k is in the reciprocal axes of the conventional cell."], "on_the_method": {"known_error": "On compounds with a large volume per atom in our tests, it missed measured formation enthalpies by 0.06 eV per atom and volumes by 1.7% on average. Its competing phases and elements may have used any of our builds. Put on one zero, their energies agreed within 0.13 meV per atom in nine of ten, but about one magnetic run in fifty ended in another state."}}, "run_times": {"relaxation_and_ground_state": ["The learned potential PET-MAD, first guess at the structure, which DFT may not use (20 atoms): 13 s on 4 vCPUs (Intel Xeon).", "r²SCAN+rVV10 single point (20 atoms, 16 k-points, spin-polarised): 34 s on 4 vCPUs (AMD EPYC).", "r²SCAN+rVV10 single point (20 atoms, 100 k-points): 16 s on 16 vCPUs (AMD EPYC).", "r²SCAN+rVV10 relaxation (20 atoms, 16 k-points, 7 steps): 14 s on 16 vCPUs (AMD EPYC).", "r²SCAN+rVV10 single point with band energies, 3 runs (20 atoms, 16 k-points): from 19 s (bands at 30 k-points) to 25 s (bands at 39 k-points) on 16 vCPUs (AMD EPYC), summing to 66 s.", "Together these used 29 vCPU-minutes."]}}